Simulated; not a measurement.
{"formula": "Hf4MoZn3", "space_group": "P4/mmm", "property": "relaxed structure and formation energy", "method": {"name": "r²SCAN", "program": "dft", "known_error": "On alloys and other crystals with few anions or none in our tests, it missed measured formation enthalpies by 0.05 eV per atom and volumes by 1.5% on average. Its competing phases and elements may have used any of our builds. Put on one zero, their energies agreed within 0.13 meV per atom in nine of ten, but about one magnetic run in fifty ended in another state."}, "notes": ["A learned potential took the relaxation's first steps, and DFT finished it. No distortion of lower symmetry was looked for, except any that an order of spins or orbitals brings, so the crystal may be unstable against one.", "The values with spin–orbit coupling rest on a further run, with no atom moved. All the others leave it out.", "The hull is built from a list of measured and predicted phases of these elements, in the same method. Most of those were relaxed by a learned potential and then loosely by DFT, which in a few left the potential's cell as it was.", "In our tests the cohesive energies of 22 transition metals missed by 0.4 eV per atom on average, and a compound carries its elements' errors in proportion.", "The states at the Fermi level are averaged over about 0.1 eV.", "A label such as Hf1 counts that element's sites, in the structure's order.", "The formation energy is relative to hcp Hf, bcc Mo and hcp Zn.", "Our list of phases has no other structure of this formula, so none was compared."], "structure": {"cell": {"a": 3.337, "c": 12.901}, "sites": [["Hf", "2g", 0, 0, 0.1207], ["Hf", "2g", 0, 0, 0.3748], ["Mo", "1c", 0.5, 0.5, 0], ["Zn", "1d", 0.5, 0.5, 0.5], ["Zn", "2h", 0.5, 0.5, 0.2503]], "relaxed_in": "r²SCAN", "before_relaxation": {"source": "a calculated one from the Alexandria database", "space_group": "P4/mmm", "cell": {"a": 3.361, "c": 12.945}, "sites": [["Hf", "2g", 0, 0, 0.1202], ["Hf", "2g", 0, 0, 0.3747], ["Mo", "1c", 0.5, 0.5, 0], ["Zn", "1d", 0.5, 0.5, 0.5], ["Zn", "2h", 0.5, 0.5, 0.2503]]}}, "values": {"formation_energy_eV_per_atom": -0.223, "energy_above_hull_meV_per_atom": 11, "cohesive_energy_eV_per_atom": 4.66, "band_gap_eV": 0.0, "states_at_fermi_level_per_eV_per_atom": 0.5, "unenhanced_sommerfeld_coefficient_mJ_per_K2_per_mol_of_atoms": 1.19, "density_g_per_cm3": 11.63, "volume_Å3_per_atom": 17.96, "magnetic_order": "none", "formation_energy_with_spin_orbit_eV_per_atom": -0.225, "band_gap_with_spin_orbit_eV": 0.0, "states_at_fermi_level_with_spin_orbit_per_eV_per_atom": 0.52, "dimensions_of_bonding": 3, "is_polar": false, "nearest_neighbours_Å": {"Hf–Mo": 2.83, "Hf–Zn": 2.85}, "neighbours": {"Hf1": "4 Mo at 2.83 Å, 4 Zn at 2.89 Å and 6 Hf (1 at 3.11, 1 at 3.28 and 4 at 3.34 Å)", "Hf2": "8 Zn (4 at 2.85 and 4 at 2.86 Å) and 6 Hf (1 at 3.23, 1 at 3.28 and 4 at 3.34 Å)", "Mo": "8 Hf at 2.83 Å, 2 Zn at 3.23 Å and 4 Mo at 3.34 Å", "Zn1": "8 Hf at 2.86 Å and 6 Zn (2 at 3.22 and 4 at 3.34 Å)", "Zn2": "8 Hf (4 at 2.85 and 4 at 2.89 Å), 5 Zn (1 at 3.22 and 4 at 3.34 Å) and 1 Mo at 3.23 Å"}, "lowest_mixture_of_other_formulas": [{"formula": "Hf6MoZn5", "space_group": "Cmmm", "share_of_atoms": 0.833, "formation_energy_eV_per_atom": -0.244, "structure_is_from": "Alexandria"}, {"formula": "Hf2Zn", "space_group": "I4/mmm", "share_of_atoms": 0.083, "formation_energy_eV_per_atom": -0.202, "structure_is_from": "the Materials Project"}, {"formula": "HfMo2", "space_group": "Fd-3m", "share_of_atoms": 0.083, "formation_energy_eV_per_atom": -0.166, "structure_is_from": "the Materials Project"}], "energy_above_that_mixture_meV_per_atom": 11}, "notes_on_the_results": {"notes": ["No lower state came from starting with parallel or opposed spins."]}, "run_times": {"relaxation_and_ground_state": ["The learned potential PET-MAD, first guess at the structure, which DFT may not use (8 atoms): 13 s on 4 vCPUs (AMD EPYC).", "r²SCAN single point, 9 runs: from 12 s (8 atoms, 64 k-points, spin-polarised) to 31 s (16 atoms, 128 k-points, spin-polarised, light settings) on 4 vCPUs (AMD EPYC), summing to 3.6 min.", "r²SCAN single point (16 atoms, 128 k-points, spin-polarised, light settings): 14 s on 16 vCPUs (AMD EPYC).", "r²SCAN relaxation (8 atoms, 256 k-points, 5 steps): 20 s on 4 vCPUs (AMD EPYC).", "r²SCAN single point with band energies (8 atoms, 288 k-points, bands at 169 k-points): 25 s on 4 vCPUs (AMD EPYC).", "r²SCAN single point with density of states (8 atoms, 144 k-points, 1,152-point k-mesh for the density of states): 18 s on 4 vCPUs (AMD EPYC).", "r²SCAN+SOC single point with density of states (8 atoms, 144 k-points, 1,152-point k-mesh for the density of states): 23 s on 16 vCPUs (AMD EPYC).", "Together these used 29 vCPU-minutes."]}}